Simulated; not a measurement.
{"formula": "SrYbAl3O7", "space_group": "Cmm2", "property": "relaxed structure and formation energy", "method": {"name": "r²SCAN", "program": "dft", "known_error": "On oxides and halides in our tests, it missed measured formation enthalpies by 0.07 eV per atom and volumes by 1% on average. Its competing phases and elements may have used any of our builds. Put on one zero, their energies agreed within 0.13 meV per atom in nine of ten, but about one magnetic run in fifty ended in another state."}, "notes": ["The values with spin–orbit coupling rest on a further run, with no atom moved and the spins started along c. All the others leave it out.", "The hull is built from a list of measured and predicted phases of these elements, in the same method. Most of those were relaxed by a learned potential and then loosely by DFT, which in a few left the potential's cell as it was.", "A label such as Al1 counts that element's sites, in the structure's order.", "The formation energy is relative to fcc Sr (ferromagnetic in r²SCAN, unlike the real metal; the moments lower that metal by about 8 meV per Sr atom), fcc Yb, fcc Al and O₂ molecules.", "Our list of phases has no other structure of this formula, so none was compared.", "r²SCAN binds trivalent Yb too weakly, by about 0.6 eV for each Yb atom beyond its usual error, and divalent YbCl₂ by 0.4, in our tests against measurement. It also puts Yb's filled 4f levels too high, which narrows the gap of a compound of divalent Yb or closes it.", "Beside the open 4f shell of trivalent Ce, Eu or Yb, the gap in r²SCAN usually opens at the 4f levels, and was 4 to 8 times too narrow in our tests on five oxides.", "With spin–orbit coupling a gap in r²SCAN is usually too narrow, so it needn't be nearer the real one than the gap without.", "r²SCAN can choose the wrong magnetic order, or give one to a crystal that really has none."], "caution": "Some of these results are doubtful; see the notes after them.", "values": {"formation_energy_eV_per_atom": -3.328, "energy_above_hull_meV_per_atom": 39, "cohesive_energy_eV_per_atom": 6.2, "band_gap_eV": 0.99, "gap_is_direct": false, "least_direct_gap_eV": 1.03, "density_g_per_cm3": 4.9, "volume_Å3_per_atom": 12.81, "magnetic_order": "ferromagnetic", "kind_of_order_is_decided_in_this_method": false, "net_moment_μB_per_formula_unit": 1.0, "formation_energy_with_spin_orbit_eV_per_atom": -3.338, "band_gap_with_spin_orbit_eV": 0.78, "dimensions_of_bonding": 3, "is_polar": true, "nearest_neighbours_Å": {"Al–O": 1.72, "Yb–O": 2.21, "Sr–O": 2.5}, "neighbours": {"Sr": "8 O at 2.50 to 2.89 Å", "Yb": "8 O (6 at 2.21 to 2.38 and 2 at 2.95 Å)", "Al1, Al2 and Al3": "4 O at 1.72 to 1.78 Å [AlO₄ tetrahedron, angles 99 to 118°]", "O1": "2 Al at 1.73 Å (143° apart) and 2 Sr at 2.58 Å", "O2": "2 Al at 1.76 Å (123° apart) and 2 Yb at 2.35 Å", "O3": "1 Al at 1.72 Å, 1 Yb at 2.21 Å and 2 Sr at 2.73 Å", "O4": "1 Al at 1.75 Å, 2 Yb at 2.38 Å and 1 Sr at 2.62 Å", "O5": "2 Al at 1.73 and 1.74 Å (119° apart), 1 Sr at 2.50 Å and 1 Yb at 2.95 Å", "O6": "2 Al at 1.77 and 1.78 Å (114° apart), 1 Yb at 2.32 Å and 1 Sr at 2.89 Å"}, "shortest_distances_of_other_pairs_Å": {"Al–Al": 2.98, "Yb–Al": 3.04, "Sr–Al": 3.2, "Yb–Yb": 3.43, "Sr–Sr": 3.59}, "lowest_mixture_of_other_formulas": [{"formula": "SrAl2O4", "space_group": "P2_1", "share_of_atoms": 0.583, "formation_energy_eV_per_atom": -3.323, "structure_is_from": "the Materials Project"}, {"formula": "Yb3Al5O12", "space_group": "Ia-3d", "share_of_atoms": 0.333, "formation_energy_eV_per_atom": -3.418, "structure_is_from": "the Materials Project"}, {"formula": "Yb2O3", "space_group": "Ia-3", "share_of_atoms": 0.083, "formation_energy_eV_per_atom": -3.469, "structure_is_from": "the Materials Project"}], "energy_above_that_mixture_meV_per_atom": 39}, "structure": {"cell": {"a": 10.825, "b": 11.128, "c": 5.103}, "sites": [["Sr", "4e", 0, 0.1612, 0], ["Yb", "4d", 0.3418, 0, 0.031], ["Al", "4c", 0.25, 0.25, 0.4964], ["Al", "4d", 0.1518, 0, 0.4699], ["Al", "4e", 0, 0.3609, 0.55], ["O", "2a", 0, 0, 0.3622], ["O", "2b", 0, 0.5, 0.7153], ["O", "4d", 0.167, 0, 0.8062], ["O", "4e", 0, 0.3766, 0.2093], ["O", "8f", 0.1249, 0.2873, 0.6926], ["O", "8f", 0.2225, 0.1213, 0.3003]], "relaxed_in": "r²SCAN", "before_relaxation": {"source": "a guess, made by putting other elements into another crystal's structure, and relaxing or resizing it with learned potentials", "space_group": "Cmm2", "cell": {"a": 10.801, "b": 11.139, "c": 5.102}, "sites": [["Sr", "4e", 0, 0.1616, 0], ["Yb", "4d", 0.3416, 0, 0.0288], ["Al", "4c", 0.25, 0.25, 0.4967], ["Al", "4d", 0.152, 0, 0.4692], ["Al", "4e", 0, 0.3614, 0.5507], ["O", "2a", 0, 0, 0.3629], ["O", "2b", 0, 0.5, 0.7178], ["O", "4d", 0.1672, 0, 0.8057], ["O", "4e", 0, 0.3771, 0.2104], ["O", "8f", 0.1255, 0.2888, 0.6942], ["O", "8f", 0.2223, 0.1215, 0.3003]]}}, "notes_on_the_results": {"notes": ["DFT reaches this structure both by itself and after a learned potential has taken the relaxation's first steps. No distortion of lower symmetry was looked for, except any that an order of spins or orbitals brings, so the crystal may be unstable against one.", "The lowest orders that were compared lie within 1 meV per magnetic atom of each other, so in this method the crystal would order only below about 10 K, if at all, unless other pairs of spins couple more strongly.", "Through its 8 O, Sr shares a face with 1 Sr, edges with 4 Yb and 3 Al, and corners with 7 Al. Through its 8 O, Yb shares a face with 1 Yb, edges with 4 Sr and 3 Al, and corners with 7 Al. Through its 4 O, Al1 shares corners with 4 Sr, 4 Yb and 4 Al (Al–O–Al 114 to 119°). Through its 4 O, Al2 shares edges with 2 Sr and 1 Yb, and corners with 2 Sr, 1 Yb and 3 Al (Al–O–Al 114 to 143°). Through its 4 O, Al3 shares edges with 1 Sr and 2 Yb, and corners with 1 Sr, 2 Yb and 3 Al (Al–O–Al 119 to 123°).", "The relaxed crystal is itself among the listed phases, one built by analogy with a form of SrSmAl₃O₇.", "The magnetic order is undecided, since the lowest states are too close to rank with confidence.", "The band gap is indirect, from the zone-boundary point k = (0, 1, 0.5) to Γ. Both edges of the gap belong to the minority spin. The least direct gap within one spin lies at the zone-boundary point k = (0, 0, 0.5). Here k is in the reciprocal axes of the conventional cell."]}, "run_times": {"relaxation_and_ground_state": ["The learned potential PET-MAD, first guess at the structure, which DFT may not use (24 atoms): 17 s on 4 vCPUs (Intel Xeon).", "r²SCAN single point, 5 runs (24 atoms): from 40 s (48 k-points, spin-polarised, light settings) to 65 s (54 k-points, spin-polarised, light settings) on 4 vCPUs (Intel Xeon), summing to 4.3 min.", "r²SCAN single point, 14 runs (spin-polarised): from 14 s (24 atoms, 64 k-points, light settings) to 64 s (48 atoms, 64 k-points) on 16 vCPUs, summing to 7.2 min.", "r²SCAN relaxation, 2 runs (24 atoms, spin-polarised): 24 s (24 k-points, 5 steps) and 28 s (54 k-points, 6 steps) on 16 vCPUs.", "r²SCAN single point with band energies, 3 runs (24 atoms, spin-polarised): from 26 s (48 k-points, bands at 15 k-points) to 86 s (128 k-points, bands at 95 k-points) on 16 vCPUs (Intel Xeon), summing to 2.3 min.", "r²SCAN+SOC single point with band energies, 2 runs (24 atoms, 48 k-points): 39 s (bands at 15 k-points) and 81 s (with a search for the band edges over many further k-points) on 16 vCPUs.", "Together these used 3.6 vCPU-hours."]}}